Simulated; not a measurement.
{"formula": "Tl2BiF5", "space_group": "Immm", "property": "spin–orbit splittings at the band edges", "method": {"name": "r²SCAN with spin–orbit coupling", "program": "dft", "known_error": "In our tests on 11 semiconductors with no atom heavier than tellurium, r²SCAN's split-off energies were typically 5% under the measured ones (in Carrier and Wei, arXiv:cond-mat/0403409), while its gaps are usually too narrow, and its spin splittings have had only one test against measurement (Sakano et al., arXiv:1205.3005)."}, "notes": ["The bands, and so the gap, were made self-consistent with spin–orbit coupling, with no atom moved.", "The crystal has an inversion, which with time reversal keeps every level twofold, so no band's spins are split.", "Coordinates of k are in the reciprocal axes of the conventional cell.", "The remaining notes are on the crystal's structure and ground state.", "Without spin–orbit coupling, the gap in r²SCAN of a compound of Pb, Bi or Po can be far wider than the real one, as it is in PbTe and Bi₂Te₃.", "With spin–orbit coupling a gap in r²SCAN is usually too narrow, so it needn't be nearer the real one than the gap without."], "values": {"r²SCAN_gap_without_the_coupling_eV": 3.99, "r²SCAN_gap_with_the_coupling_eV": 3.26, "valence_top_at": "near k = (0.5, 0.5, 0.5)", "conduction_bottom_at": "zone-boundary point k = (0.5, 0.5, 0)", "valence_spin_splitting_meV": 0, "valence_spin_splitting_coefficient_α_eV_Å": 0, "conduction_spin_splitting_meV": 0, "conduction_spin_splitting_coefficient_α_eV_Å": 0}, "structure": {"cell": {"a": 4.571, "b": 6.358, "c": 11.631}, "sites": [["Tl", "4i", 0, 0, 0.3357], ["Bi", "2a", 0, 0, 0], ["F", "2b", 0, 0.5, 0.5], ["F", "8l", 0, 0.2359, 0.1452]], "relaxed_in": "r²SCAN", "starting_structure": "a calculated one from the Alexandria database"}, "ground_state": {"method": "r²SCAN", "program": "dft", "energy_above_hull_meV_per_atom": 50, "magnetic_order": "none"}, "notes_on_the_results": {"notes": ["Without the coupling, neither edge is a threefold level that lies clear of the other bands, so no split-off energy is given.", "The remaining notes are on the crystal's structure and ground state.", "The crystal's relaxation began in space group P-1 with 8 atoms in the primitive cell, and ended within 0.03 Å of the higher symmetry of space group Immm.", "Another structure of this formula, one from Alexandria in space group Pnma, lies 35 meV per atom below the crystal."]}, "run_times": {"this_property": ["r²SCAN+SOC single point with band energies (8 atoms, 48 k-points, with a search for the band edges over many further k-points): 14 s on 16 vCPUs (Intel Xeon)."]}}